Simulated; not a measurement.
{"formula": "C4H8BF4LiO", "space_group": "P2_1/c", "property": "Bader charges", "method": {"name": "r²SCAN+rVV10, with Bader's analysis of the density", "program": "our DFT code", "known_error": "In our tests on over 100 crystals, our DFT code's and VASP's mean charges of an element differed by 0.01 e in the median, and by about 0.3 e at most, in perchlorates, where our DFT code's match a calculation with all the electrons."}, "notes": ["Sites are numbered by element in the order of the structure's list, and are given only where an element's atoms differ by 0.05 e or more.", "A Bader charge is not an oxidation state: in a salt it's usually smaller, and in an alloy it also counts how the atoms share the space.", "Our own script averages the atoms' charges, and gives any maximum of the density on a bond between two like atoms of a non-metal or metalloid to those atoms.", "The remaining notes are on the crystal's structure and ground state.", "The gap in r²SCAN+rVV10 is typically 20 to 30% too narrow, by our tests."], "caution": "The crystal's structure or ground state is in some doubt; see the notes after the results.", "values": {"mean_charges_e": {"Li": 0.91, "H": 0.03, "B": 2.52, "C": 0.22, "O": -1.15, "F": -0.87}, "charges_of_unlike_sites_e": {"C1": 0.46, "C2": 0.43, "C3": 0.02, "C4": 0.0}, "mean_basin_volumes_Å3": {"Li": 3.0, "H": 6.6, "B": 1.0, "C": 8.3, "O": 13.3, "F": 16.1}}, "structure": {"cell": {"a": 8.359, "b": 8.976, "c": 9.635, "beta": 110.21}, "sites": [["Li", "4e", 0.0401, 0.1616, 0.3565], ["H", "4e", 0.1587, 0.0329, 0.8827], ["H", "4e", 0.3812, 0.0679, 0.9296], ["H", "4e", 0.2412, 0.1532, 0.663], ["H", "4e", 0.1884, 0.4887, 0.6425], ["H", "4e", 0.4267, 0.1274, 0.6142], ["H", "4e", 0.3744, 0.5809, 0.641], ["H", "4e", 0.409, 0.1588, 0.3241], ["H", "4e", 0.4539, 0.6442, 0.2798], ["B", "4e", 0.1515, 0.6779, 0.9299], ["C", "4e", 0.2706, 0.0818, 0.965], ["C", "4e", 0.3325, 0.2082, 0.6218], ["C", "4e", 0.3075, 0.0255, 0.121], ["C", "4e", 0.4131, 0.1539, 0.2124], ["O", "4e", 0.2377, 0.2385, 0.9734], ["F", "4e", 0.0364, 0.7152, 0.3411], ["F", "4e", 0.0966, 0.5368, 0.866], ["F", "4e", 0.1387, 0.6803, 0.0718], ["F", "4e", 0.3142, 0.707, 0.9362]], "relaxed_in": "r²SCAN+rVV10", "starting_structure": "one from the Crystallography Open Database, whose cell is measured, but whose atoms' places may be assumed or poorly refined"}, "ground_state": {"method": "r²SCAN+rVV10", "program": "our DFT code", "energy_above_hull_meV_per_atom": 101, "magnetic_order": "none"}, "notes_on_the_results": {"notes": ["The remaining notes are on the crystal's structure and ground state.", "The crystal's relaxation moved far from the starting structure.", "Its volume ends 9% smaller and its cell's a ends 7% shorter than in the measured structure from which it began. The calculation leaves out thermal and zero-point expansion."]}, "run_times": {"this_property": ["Our DFT code, r²SCAN+rVV10 single point with Bader charges (76 atoms, 60 k-points): 68 s on 16 vCPUs (Intel Xeon)."]}}